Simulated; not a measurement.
{"formula": "Sc2HfRh5Si2", "space_group": "P4/mbm", "property": "Bader charges", "method": {"name": "r²SCAN, with Bader's analysis of the density", "program": "our DFT code", "known_error": "In our tests on over 100 crystals, our DFT code's and VASP's mean charges of an element differed by 0.01 e in the median, and by about 0.3 e at most, in perchlorates, where our DFT code's match a calculation with all the electrons."}, "notes": ["Sites are numbered by element in the order of the structure's list, and are given only where an element's atoms differ by 0.05 e or more.", "A Bader charge is not an oxidation state: in a salt it's usually smaller, and in an alloy it also counts how the atoms share the space.", "Our own script averages the atoms' charges, and gives any maximum of the density on a bond between two like atoms of a non-metal or metalloid to those atoms.", "Electrons between the atoms, as in an electride, count as an atom's unless the density has a maximum there.", "The values leave out spin–orbit coupling."], "values": {"mean_charges_e": {"Sc": 1.68, "Hf": 1.68, "Rh": -1.23, "Si": 0.56}, "charges_of_unlike_sites_e": {"Rh1": -1.12, "Rh2": -1.26}, "mean_basin_volumes_Å3": {"Sc": 10.5, "Hf": 13.3, "Rh": 20.0, "Si": 11.0}}, "structure": {"cell": {"a": 9.456, "c": 3.498}, "sites": [["Sc", "4g", 0.1725, 0.6725, 0], ["Hf", "2a", 0, 0, 0], ["Rh", "2c", 0, 0.5, 0.5], ["Rh", "8j", 0.0712, 0.2129, 0.5], ["Si", "4g", 0.3752, 0.8752, 0]], "relaxed_in": "r²SCAN", "starting_structure": "a calculated one from the Alexandria database"}, "ground_state": {"method": "r²SCAN", "program": "our DFT code", "energy_above_hull_meV_per_atom": 13, "magnetic_order": "none"}, "run_times": {"this_property": ["Our DFT code, r²SCAN single point with Bader charges (20 atoms, 288 k-points): 43 s on 16 vCPUs (Intel Xeon)."]}}